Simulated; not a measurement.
{"formula": "MnFe4Zn", "space_group": "P-3m1", "property": "magnetic moments under pressure", "method": {"name": "r²SCAN, from cells of slightly less and more volume with the shape and atoms relaxed, at 0 K", "program": "dft", "known_error": "In our tests of r²SCAN on three strongly magnetic metals, the net moment's fall with pressure was within 12% of the measured one in two of them, but three times too small in YFe₂, and in 29 crystals whose d ln m/d ln V was 1 or more, another meta-GGA found no magnetic order in half, and typically differed by a factor of two in the rest."}, "notes": ["The remaining notes are on the crystal's structure and ground state.", "r²SCAN puts the magnetic metals Cr, Fe and Co too low in energy beside many of their compounds, so one that has been made can seem unstable, most of all where that element is among its competing phases.", "r²SCAN can give a metal moments that are too large, or that the real one lacks, and can choose the wrong order."], "structure": {"cell": {"a": 4.137, "c": 4.996}, "sites": [["Mn", "1a", 0, 0, 0], ["Fe", "2d", "1/3", "2/3", 0.1759], ["Fe", "2d", "1/3", "2/3", 0.6817], ["Zn", "1b", 0, 0, 0.5]], "relaxed_in": "r²SCAN", "starting_structure": "a calculated one from the Alexandria database"}, "values": {"log_moment_slope_with_log_volume": 0.83, "hydrostatic_bulk_modulus_GPa": 129}, "ground_state": {"method": "r²SCAN", "program": "dft", "energy_above_hull_meV_per_atom": 88, "magnetic_order": "ferromagnetic"}, "notes_on_the_results": {"notes": ["With 2% less and more volume (steps of 0.02 in ln V), and the shape and atoms relaxed, in the same magnetic order, the pressure changes by +2.58 and −2.58 GPa, which is a bulk modulus of 129 GPa. Each 1% of volume changes a by 0.37% and c by 0.26%.", "The integral of the spin density's size, which is 2.55 μB per atom, changes by −1.82% when squeezed and by +1.50% when stretched, so d ln m/d ln V is 0.83. The net moment changes by −0.236 and +0.185 μB per formula unit."]}, "run_times": {"this_property": ["r²SCAN relaxation in a fixed cell, 7 runs (6 atoms, 1,152 k-points, spin-polarised): from 13 s (2 steps) to 20 s (3 steps) on 16 vCPUs (Intel Xeon), summing to 1.9 min."]}}